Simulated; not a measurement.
{"formula": "BaSr3Nb4O12", "space_group": "P4/mmm", "property": "electric field gradients and quadrupole couplings", "method": {"name": "r²SCAN", "program": "dft", "known_error": "In our tests on 74 crystals, 83 quadrupole couplings of various elements lay typically 10% from the measured ones, and within 25% four times in five, though small ones can be far off."}, "caution": "Some of these results are doubtful; see the notes after them.", "values": {"sites": null}, "structure": {"cell": {"a": 5.73, "c": 8.111}, "sites": [["Ba", "1a", 0, 0, 0], ["Sr", "1b", 0, 0, 0.5], ["Sr", "1c", 0.5, 0.5, 0], ["Sr", "1d", 0.5, 0.5, 0.5], ["Nb", "4i", 0, 0.5, 0.2518], ["O", "2e", 0, 0.5, 0.5], ["O", "2f", 0, 0.5, 0], ["O", "8r", 0.2519, 0.2519, 0.2536]], "relaxed_in": "r²SCAN", "starting_structure": "a guess, made by putting other elements into another crystal's structure, and relaxing or resizing it with learned potentials"}, "ground_state": {"method": "r²SCAN", "program": "dft", "energy_above_hull_meV_per_atom": 3, "magnetic_order": "none"}, "notes_on_the_results": {"notes": ["The gradients are for atoms at rest. Vzz is the tensor's principal value of largest size, in 10²¹ V/m², and η its asymmetry. C_Q is the size of eQVzz/h, for ⁹³Nb, which has spin 9/2 and Q = −320 mb (Stone, IAEA, INDC(NDS)-0833, 2021). A site's number counts its element's sites in the structure's order. None is given as a value, since a gradient at Nb didn't settle.", "The gradient at Nb didn't settle, since its Vzz of about −0.37 changes by 0.22 on a coarser mesh of k-points.", "Vzz at other sites: Ba +1.26, Sr1 +0.24, Sr2 −0.20, Sr3 −0.55, O1 −0.24, O2 −0.65 (with η = 0.87, so of unsure sign), O3 +0.39.", "At another element's site that isn't called unsure, a coarser mesh of k-points may change the gradient by up to a quarter, or by 0.04 × 10²¹ V/m² where it is small.", "The remaining notes are on the crystal's structure and ground state.", "The crystal's relaxation began in space group Amm2 with 20 atoms in the primitive cell, and ended within 0.03 Å of the higher symmetry of space group P4/mmm."]}, "run_times": {"this_property": ["r²SCAN single point with electric field gradients, 2 runs (20 atoms): 22 s (360 k-points) and 33 s (720 k-points) on 16 vCPUs (AMD EPYC)."]}}